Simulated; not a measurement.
{"formula": "CoCuSn4", "space_group": "P4/mmm", "property": "Bader charges", "method": {"name": "r²SCAN, with Bader's analysis of the density", "program": "our DFT code", "known_error": "In our tests on over 100 crystals, our DFT code's and VASP's mean charges of an element differed by 0.01 e in the median, and by about 0.3 e at most, in perchlorates, where our DFT code's match a calculation with all the electrons."}, "notes": ["A Bader charge is not an oxidation state: in a salt it's usually smaller, and in an alloy it also counts how the atoms share the space.", "Our own script averages the atoms' charges, and gives any maximum of the density on a bond between two like atoms of a non-metal or metalloid to those atoms.", "Electrons between the atoms, as in an electride, count as an atom's unless the density has a maximum there.", "The values leave out spin–orbit coupling.", "The remaining notes are on the crystal's structure and ground state.", "r²SCAN puts the magnetic metals Cr, Fe and Co too low in energy beside many of their compounds, so one that has been made can seem unstable, most of all where that element is among its competing phases. r²SCAN puts grey tin, the reference for Sn, about 0.1 eV per atom too far below white tin, the metal (against the real difference in Mehl et al., arXiv:2010.07168). So a metal's formation energy can be about 0.1 eV too high for each Sn atom, as our fit to measured intermetallics also finds, with a wide scatter. That changes its energy above the hull only where elemental Sn is a competing phase."], "caution": "The crystal's structure or ground state is in some doubt; see the notes after the results.", "values": {"mean_charges_e": {"Co": -0.39, "Cu": -0.36, "Sn": 0.19}, "mean_basin_volumes_Å3": {"Co": 15.0, "Cu": 15.5, "Sn": 23.4}}, "structure": {"cell": {"a": 4.442, "c": 6.283}, "sites": [["Co", "1a", 0, 0, 0], ["Cu", "1d", 0.5, 0.5, 0.5], ["Sn", "4i", 0, 0.5, 0.2434]], "relaxed_in": "r²SCAN", "starting_structure": "a calculated one from the Alexandria database"}, "ground_state": {"method": "r²SCAN", "program": "our DFT code", "energy_above_hull_meV_per_atom": 68, "magnetic_order": "antiferromagnetic"}, "notes_on_the_results": {"notes": ["The remaining notes are on the crystal's structure and ground state.", "DFT often gives a metal weak moments that the real one lacks, so this one's may not be real."]}, "run_times": {"this_property": ["Our DFT code, r²SCAN single point with Bader charges (12 atoms, 360 k-points, spin-polarised): 25 s on 16 vCPUs (AMD EPYC)."]}}